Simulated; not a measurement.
{"formula": "Fe3Si", "space_group": "Pm-3n", "property": "orbital make-up of the electronic states", "method": {"name": "r²SCAN, with Löwdin's projections of the states", "program": "our DFT code", "known_error": "In our tests on 61 crystals, our DFT code and VASP agreed within 0.05 eV on a centre and 1 point on a share nine times in ten, but another choice of orbitals often changes a share by 10 to 60% of itself, and typically moves a centre by 0.1 eV, or by 0.3 for an early metal's d and 0.7 for a metal's p."}, "notes": ["Our DFT code projects the states on free atoms' orbitals, made orthogonal by Löwdin's method, and our own script averages over energy, so counts and shares are approximate.", "A shell's centre is the mean energy of the middle 80% of its filled states, over all its element's atoms, and its marks are the means around their 10% and 90% points. Its count includes its share of the bonds, so a formally empty shell has one too.", "Energies are from the Fermi level, and states are counted down to −12 eV, or −17 for Si 3p. A shell may have gaps between its marks, so its centre is a mean and needn't be a level. Weight in a distant band can pull a mark far out, and the centre too.", "Densities of states are of both spins, and are converged to about 5%, except beside narrow peaks and in dips. Those at the Fermi level are averaged over about 0.1 eV, so beside a steep edge they take in its tail.", "The rest of the states lies in shells that aren't named, such as most elements' outer s, or in no orbital, as between the atoms. Most metals' empty p shells aren't projected on, so their neighbours' counts and shares take in part of that weight.", "The remaining notes are on the crystal's structure and ground state.", "r²SCAN can give a metal moments that are too large, or that the real one lacks, and can choose the wrong order."], "values": {"filled_shells": {"Fe 3d": {"electrons_per_atom": 6.8, "centre_eV": -2.77, "lower_mark_eV": -5.0, "upper_mark_eV": -0.9}, "Si 3p": {"electrons_per_atom": 3.3, "centre_eV": -4.49, "lower_mark_eV": -6.7, "upper_mark_eV": -1.3}}, "states_at_the_fermi_level_per_eV_per_atom": 0.39, "mean_states_per_eV_per_atom_in_ranges_from_the_fermi_level": {"−1.5 to 0 eV": 0.84, "−0.3 to 0 eV": 0.39, "0 to 0.3 eV": 0.45, "0 to 1.5 eV": 0.56}, "shares_at_the_fermi_level_percent": {"Fe 3d": 72, "Si 3p": 15, "the rest": 13}, "states_at_the_fermi_level_per_eV_per_atom_of_its_element": {"Fe 3d": 0.38, "Si 3p": 0.24}}, "structure": {"cell": {"a": 4.529}, "sites": [["Fe", "6c", 0.25, 0, 0.5], ["Si", "2a", 0, 0, 0]], "relaxed_in": "r²SCAN", "starting_structure": "a calculated one from the Alexandria database"}, "ground_state": {"method": "r²SCAN", "program": "our DFT code", "energy_above_hull_meV_per_atom": 0, "magnetic_order": "ferromagnetic"}, "notes_on_the_results": {"notes": ["Within 1.5 eV of the Fermi level the density of states, per eV and atom and averaged over about 0.1 eV, is highest (1.25) at −1.10 eV. Within 1.5 eV of the Fermi level it is lowest (0.38) at −0.10 eV."]}, "run_times": {"this_property": ["Our DFT code, r²SCAN single point with density of states (8 atoms, 8×8×8 k-mesh, 15×15×15 k-mesh for the density of states, spin-polarised): 14 s on 16 vCPUs (AMD EPYC)."]}}